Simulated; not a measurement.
{"formula": "Sc4Co3Al16", "space_group": "P4/mmm", "property": "optical response and colour of a metal", "method": {"name": "r²SCAN", "program": "dft", "known_error": "In our tests on 21 metals, its reflectance near 633 nm missed the measured one by 4 percentage points in the median, but by 19 to 28 in copper, TiN and AuAl₂, and in an earlier test by 38 in VN."}, "notes": ["The spectrum is that of independent particles, without local fields or spin–orbit coupling. The free electrons' damping isn't calculated, but taken as 0.1 eV. The transitions between bands are smeared by 0.1 eV, and their lifetimes, which would smooth peaks and dips, are left out.", "A reflectance is a flat surface's at normal incidence, and the colour is that of its mirror reflection in daylight. They and ε are means over polarisations. The film is free-standing and has that mean ε, and the sunlight is AM1.5G. The sphere is far smaller than the wavelength, and a value for a range is a mean over photon energy.", "The lowest plasmon is taken as the first energy at which ε₁ rises through zero with an ε₂ under 2, or under 5 if that zero is sharp. The strongest peak of energy loss can lie far higher. Over 8 eV ε₁ often grazes zero, so the plasmon can be many eV wide, and another zero could have counted. Its energy hasn't been tested against measurement.", "The remaining notes are on the crystal's structure and ground state.", "r²SCAN puts the magnetic metals Cr, Fe and Co too low in energy beside many of their compounds, so one that has been made can seem unstable, most of all where that element is among its competing phases."], "values": {"unscreened_plasma_energy_of_free_electrons_eV": 2.64, "least_unscreened_plasma_energy_over_polarisations_eV": 1.61, "polarisation_of_plasmon_and_onset": "across c", "lowest_plasmon_eV": 16.02, "interband_onset_eV": null, "reflectance_percent": {"450 nm": 52, "550 nm": 55, "633 nm": 54, "650 nm": 54}, "permittivity_at_633_nm": {"ε1": 4.7, "ε2": 25}, "interband_ε2": {"0.5 eV": 41, "0.75 eV": 39, "1 eV": 40, "1.25 eV": 31, "1.5 eV": 28, "2 eV": 25, "3 eV": 17, "5 eV": 12}, "colour_CIELAB": {"L*": 79, "a*": -1, "b*": 3, "C*": 3}, "sunlight_absorbed_by_an_opaque_piece_percent": 44, "daylight_through_a_10_nm_film_percent": 19, "width_of_hyperbolic_range_eV": 0.0, "absorption_of_a_small_sphere_in_water_um2_per_um3": {"400 to 700 nm": 12, "700 to 1350 nm": 4.4}, "mean_interband_ε2_from_800_to_2500_nm": 36}, "structure": {"cell": {"a": 5.863, "c": 10.815}, "sites": [["Sc", "4i", 0, 0.5, 0.1918], ["Co", "1a", 0, 0, 0], ["Co", "2e", 0, 0.5, 0.5], ["Al", "2g", 0, 0, 0.2117], ["Al", "2h", 0.5, 0.5, 0.1934], ["Al", "4j", 0.2744, 0.2744, 0], ["Al", "8r", 0.2501, 0.2501, 0.3812]], "relaxed_in": "r²SCAN", "starting_structure": "a calculated one from the Alexandria database"}, "ground_state": {"method": "r²SCAN", "program": "dft", "energy_above_hull_meV_per_atom": 32, "magnetic_order": "none"}, "notes_on_the_results": {"notes": ["The free electrons' plasma energy is 2.64 eV (3.0 across c and 1.6 along c). The plasmon is given for light polarised across c, where the crystal conducts best. That polarisation's ε₁ first rises through zero at 0.52 eV, but with an ε₂ of 46 that is too damped to count as a plasmon. The lowest zero that is sharp, or has little loss, is the plasmon at 16.02 eV.", "For light polarised across c, the ε₂ of the transitions between bands is already over 1 at 0.3 eV, the lowest energy that is looked at, so no onset is given. A clear window, in which it stays under 1 just above the plasmon, is looked for only where the plasmon lies under 5 eV.", "At 633 nm, depending on the polarisation, it reflects 55% across c and 52% along c, a contrast of 3 points.", "The absorption of a small sphere of it in water has no strong, clear peak between 0.5 and 5 eV, but rises to 44 μm² per μm³ by 5 eV. The sphere's plasmon needs ε₁ near −3.5 and a small ε₂.", "From 2.65 eV to 3.37 eV, ε₁ is negative for one polarisation and positive for another, and that is the widest of several such stretches. But to count as hyperbolic it has to be larger in size than ε₂ in both, and no such range is 0.05 eV wide. Within that stretch it comes nearest at 2.92 eV, where ε is 2.2 + 16i across c and −3.4 + 18i along c."]}, "run_times": {"this_property": ["r²SCAN single point with independent-particle optics (23 atoms, 192 k-points, 48-point k-mesh for the optics, 219 bands, k·p interpolation between the k-points): 46 s on 16 vCPUs (AMD EPYC)."]}}